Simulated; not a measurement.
{"formula": "Sr2MnCu3As4", "space_group": "P-4m2", "property": "orbital make-up of the electronic states", "method": {"name": "r²SCAN, with Löwdin's projections of the states", "program": "our DFT code", "known_error": "In our tests on 61 crystals, our DFT code and VASP agreed within 0.05 eV on a centre and 1 point on a share nine times in ten, but another choice of orbitals often changes a share by 10 to 60% of itself, and typically moves a centre by 0.1 eV, or by 0.3 for an early metal's d and 0.7 for a metal's p."}, "notes": ["Our DFT code projects the states on free atoms' orbitals, made orthogonal by Löwdin's method, and our own script averages over energy, so counts and shares are approximate.", "A shell's centre is the mean energy of the middle 80% of its filled states, over all its element's atoms, and its marks are the means around their 10% and 90% points. Its count includes its share of the bonds, so a formally empty shell has one too.", "Energies are from the Fermi level, and states are counted down to −12 eV, or −17 for As 4s and As 4p. A shell may have gaps between its marks, so its centre is a mean and needn't be a level. Weight in a distant band can pull a mark far out, and the centre too.", "Densities of states are of both spins, and are converged to about 5%, except beside narrow peaks and in dips. Those at the Fermi level are averaged over about 0.1 eV, so beside a steep edge they take in its tail.", "The rest of the states lies in shells that aren't named, such as most elements' outer s, or in no orbital, as between the atoms. Most metals' empty p shells aren't projected on, so their neighbours' counts and shares take in part of that weight.", "The empty d shell of Sr is projected on for the shares, and not for the counts.", "The d shell of Sr is wide enough to take in part of the neighbours' states, so its weight at the Fermi level can be too high.", "The remaining notes are on the crystal's structure and ground state.", "r²SCAN can give a metal moments that are too large, or that the real one lacks, and can choose the wrong order."], "values": {"filled_shells": {"Mn 3d": {"electrons_per_atom": 5.6, "centre_eV": -3.35, "lower_mark_eV": -4.6, "upper_mark_eV": -1.4}, "Cu 3d": {"electrons_per_atom": 9.8, "centre_eV": -3.24, "lower_mark_eV": -4.4, "upper_mark_eV": -2.0}, "As 4s": {"electrons_per_atom": 1.8, "centre_eV": -11.31, "lower_mark_eV": -12.7, "upper_mark_eV": -6.0}, "As 4p": {"electrons_per_atom": 4.3, "centre_eV": -3.48, "lower_mark_eV": -5.8, "upper_mark_eV": -1.0}}, "states_at_the_fermi_level_per_eV_per_atom": 0.14, "mean_states_per_eV_per_atom_in_ranges_from_the_fermi_level": {"−1.5 to 0 eV": 0.38, "−0.3 to 0 eV": 0.15, "0 to 0.3 eV": 0.11, "0 to 1.5 eV": 0.31}, "shares_at_the_fermi_level_percent": {"As 4p": 57, "Cu 3d": 18, "Sr 4d": 10, "As 4s": 6, "Mn 3d": 3, "the rest": 5}, "states_at_the_fermi_level_per_eV_per_atom_of_its_element": {"Sr 4d": 0.07, "Mn 3d": 0.05, "Cu 3d": 0.084, "As 4s": 0.022, "As 4p": 0.2}}, "structure": {"cell": {"a": 4.327, "c": 10.232}, "sites": [["Sr", "2g", 0, 0.5, 0.2583], ["Mn", "1a", 0, 0, 0], ["Cu", "1b", 0.5, 0.5, 0], ["Cu", "2g", 0, 0.5, 0.6214], ["As", "1c", 0.5, 0.5, 0.5], ["As", "1d", 0, 0, 0.5], ["As", "2g", 0, 0.5, 0.8631]], "relaxed_in": "r²SCAN", "starting_structure": "a calculated one from the Alexandria database"}, "ground_state": {"method": "r²SCAN", "program": "our DFT code", "energy_above_hull_meV_per_atom": 9, "magnetic_order": "antiferromagnetic"}, "notes_on_the_results": {"notes": ["Within 1.5 eV of the Fermi level the density of states, per eV and atom and averaged over about 0.1 eV, is highest (0.72) at +1.35 eV. Within 1.5 eV of the Fermi level it is lowest (0.098) at +0.30 eV."]}, "run_times": {"this_property": ["Our DFT code, r²SCAN single point with density of states, 2 runs (20 atoms, 6×6×6 k-mesh, 11×11×11 k-mesh for the density of states, spin-polarised): 4.2 to 4.6 min each on 16 vCPUs (AMD EPYC).", "Of these, the runs added for the analysis of the shells (methods run: r²SCAN) used 74 vCPU-minutes.", "Of these, the runs added for the analysis of the Fermi level (methods run: r²SCAN) used 68 vCPU-minutes.", "A calculation may also rest on runs that weren't added for it."]}}